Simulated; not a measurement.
{"formula": "SrLa3Ga2", "space_group": "Pmc2_1", "property": "electric field gradients and quadrupole couplings", "method": {"name": "r²SCAN", "program": "dft", "known_error": "In our tests on 74 crystals, none a known magnet or with a U, 83 quadrupole couplings lay typically 10% from the measured ones, but small ones can be far off, and in four salts with nearly degenerate d orbitals Fe's Mössbauer splittings were mostly 1.6 to 3 times too large."}, "notes": ["The gradients are for atoms at rest. Vzz is the tensor's principal value of largest size. A coupling is the size of eQVzz/h, for the isotope's tabulated quadrupole moment Q (Stone, IAEA, INDC(NDS)-0833, 2021). A site's number counts its element's sites in the structure's order.", "The gradients are those of the magnetic state, whose order, uneven filling of the orbitals or slight distortion can give a site a gradient or an asymmetry that the structure's symmetry forbids. Where it makes a site's atoms differ, the largest is given. An NQR line leaves out the hyperfine field of that order, which would split it."], "caution": "Some of these results are doubtful; see the notes after them.", "structure": {"cell": {"a": 5.077, "b": 9.245, "c": 8.217}, "sites": [["Sr", "2a", 0, 0.0761, 0], ["La", "2a", 0, 0.3362, 0.3723], ["La", "2b", 0.5, 0.1693, 0.6715], ["La", "2b", 0.5, 0.4266, 0.0475], ["Ga", "2a", 0, 0.3544, 0.7554], ["Ga", "2b", 0.5, 0.1522, 0.2859]], "relaxed_in": "r²SCAN", "starting_structure": "a calculated one from the Alexandria database"}, "values": {"sites": {"Sr": {"Vzz_1e21_V_per_m2": 2.65, "asymmetry": 0.79, "isotope": "87Sr", "quadrupole_coupling_size_MHz": 19.6, "highest_NQR_line_MHz": 3.09}, "La1": {"Vzz_1e21_V_per_m2": 4.16, "asymmetry": 0.35, "isotope": "139La", "quadrupole_coupling_size_MHz": 20.7, "highest_NQR_line_MHz": 4.39}, "La2": {"Vzz_1e21_V_per_m2": 3.25, "asymmetry": 0.31, "isotope": "139La", "quadrupole_coupling_size_MHz": 16.2, "highest_NQR_line_MHz": 3.43}, "La3": {"Vzz_1e21_V_per_m2": -7.23, "asymmetry": 0.39, "isotope": "139La", "quadrupole_coupling_size_MHz": 36.0, "highest_NQR_line_MHz": 7.6}, "Ga1": {"Vzz_1e21_V_per_m2": 1.34, "asymmetry": 0.11, "Vzz_axis": "towards a neighbouring Sr", "isotope": "69Ga", "quadrupole_coupling_size_MHz": 5.53, "highest_NQR_line_MHz": 2.77}, "Ga2": {"Vzz_1e21_V_per_m2": 1.44, "asymmetry": 0.11, "Vzz_axis": "at 18° to its shortest bond (to La)", "isotope": "69Ga", "quadrupole_coupling_size_MHz": 5.94, "highest_NQR_line_MHz": 2.97}}}, "ground_state": {"method": "r²SCAN", "program": "dft", "energy_above_hull_meV_per_atom": 40, "magnetic_order": "ferromagnetic"}, "notes_on_the_results": {"notes": ["By Löwdin's projections, Ga1's p orbital along the axis of Vzz holds 0.85 electrons, and the two across it 0.83 each on average; Ga2's p orbital along the axis of Vzz holds 0.80 electrons, and the two across it 0.86 each on average. These counts move charge from anions to cations, so they compare only between sites with like neighbours, and to about 0.03 electron. In our tests an imbalance of under 0.2 electron followed the gradient poorly.", "At Sr, La1, La2 and La3, a coarser mesh of k-points may change the gradient by up to a quarter, or by 0.04 × 10²¹ V/m² where it is small.", "The remaining notes are on the crystal's structure and ground state.", "DFT often gives a metal weak moments that the real one lacks, so this one's may not be real."]}, "run_times": {"this_property": ["r²SCAN single point with electric field gradients, 2 runs (12 atoms, spin-polarised): 85 s (224 k-points) and 2.8 min (540 k-points) on 16 vCPUs (AMD EPYC).", "r²SCAN single point (12 atoms, 224 k-points, spin-polarised): 2.1 min on 16 vCPUs (AMD EPYC).", "Together these used 1.7 vCPU-hours."]}}